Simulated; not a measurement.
{"material": "amorphous Hf₅₆La₃₇Si₇ oxide", "nominal_atomic_percent": {"Hf": 19.89, "La": 13.14, "O": 64.48, "Si": 2.49}, "how_its_cells_were_made": "The learned potential PET-MAD-S 1.6 cooled 6 melts of about 100 atoms (starting temperature 4300 to 4500 K) at 95 to 99 K/ps, with its pressure corrected to DFT's, to 45% of their starting temperature, and then to 300 K in a few ps. VASP, in r²SCAN+rVV10 without spin, then relaxed each glass's atoms and volume at 0 K. Springs kept the hot anions from pairing. So fast a quench leaves more disorder than a real glass has, and the composition may really crystallise or unmix.", "cell": "Number 1 of 6. One cell's values scatter about the glass's.", "atoms_in_the_cell": {"Hf": 20, "La": 14, "O": 65, "Si": 2}, "structure": {"method": "A learned potential's quench, last relaxed in r²SCAN+rVV10 by our DFT code.", "cubic_cell_side_angstrom": 11.385, "positions_angstrom": {"Hf": [[3.6, 6.79, 9.05], [11.05, 7.76, 3.95], [8.73, 1.88, 11.3], [4.68, 3.25, 2.25], [3.96, 2.06, 7.94], [6.59, 11.16, 6.89], [1.93, 5.62, 2.44], [9.95, 10.54, 2.2], [6.13, 10.81, 1.13], [5.19, 8.46, 6.29], [2.42, 0.35, 1.48], [4.51, 0.97, 4.53], [11.3, 0.11, 10.23], [1.37, 4.76, 7.99], [2.01, 3.23, 5.39], [8.48, 6.44, 6.42], [2.69, 10.79, 6.51], [9.21, 6.65, 1.35], [0.47, 0.12, 4.28], [2.19, 7.02, 6.02]], "La": [[11.06, 3.11, 2.51], [7.74, 1.34, 3.43], [1.03, 8.31, 11.33], [1.85, 3.09, 10.78], [3.3, 8.86, 3.12], [9.97, 2.82, 6.51], [10.73, 9.13, 7.47], [9.55, 5.38, 9.64], [5.86, 3.96, 9.81], [7.32, 8.48, 3.63], [5.18, 5.06, 5.46], [4.14, 10.54, 9.86], [7.2, 8.21, 9.34], [5.31, 6.57, 1.06]], "O": [[2.73, 0.09, 8.29], [0.16, 9.62, 3.38], [6.68, 6.96, 6.91], [0.39, 2.01, 4.98], [8.99, 4.74, 2.22], [3.05, 2.34, 1.51], [2.78, 11.29, 3.71], [0.33, 4.32, 6.31], [3.03, 1.35, 5.97], [8.9, 4.7, 7.3], [9.05, 3.27, 4.28], [0.08, 4.18, 9.27], [1.46, 4.07, 3.69], [2.83, 7.1, 1.35], [2.79, 5.06, 5.95], [10.82, 1.99, 10.94], [9.23, 7.34, 8.11], [1.75, 0.56, 10.94], [8.15, 1.25, 7.45], [5.38, 6.43, 9.93], [8.35, 10.19, 7.98], [9.54, 8.43, 2.33], [2.15, 2.96, 7.64], [6.31, 9.75, 10.88], [5.44, 9.16, 2.25], [10.64, 6.73, 11.28], [10.56, 0.42, 8.18], [2.08, 9.77, 1.39], [6.66, 3.64, 3.18], [7.66, 5.48, 4.7], [3.04, 8.83, 5.97], [5.31, 4.23, 0.62], [5.38, 1.15, 2.76], [8.88, 0.33, 10.03], [4.05, 2.97, 4.38], [11.17, 6.32, 2.6], [4.25, 11.26, 0.69], [9.86, 0.1, 4.11], [0.33, 9.63, 9.42], [3.07, 8.4, 10.01], [1.83, 7.11, 3.97], [6.9, 9.49, 5.72], [2.85, 5.01, 9.52], [3.96, 5.08, 2.74], [8.16, 3.53, 10.37], [1.08, 4.43, 1.07], [5.1, 3.62, 7.44], [9.31, 7.66, 5.02], [5.07, 7.44, 4.53], [4.04, 2.42, 9.84], [10.68, 10.39, 0.38], [5.41, 0.65, 8.2], [4.12, 6.86, 7.13], [4.66, 10.65, 5.79], [6.99, 1.21, 0.6], [6.37, 1.1, 5.36], [7.28, 6.75, 2.17], [1.6, 6.8, 7.99], [0.55, 0.78, 2.34], [8.03, 6.68, 11.02], [0.79, 10.59, 6.05], [5.47, 9.35, 8.11], [0.3, 7.7, 5.9], [7.89, 10.54, 2.35], [9.41, 1.43, 1.78]], "Si": [[8.06, 4.41, 3.55], [8.96, 0.25, 8.42]]}}, "density": {"method": "The volume that VASP's r²SCAN+rVV10 gave after the learned potential's quench.", "known_error": "It was 4% from the measured density (root mean square) in 45 oxide glasses and dense films.", "g_per_cm3": 7.44}, "thermal_conductivity": {"method": "Calculated by the harmonic theory of Allen and Feldman, in r²SCAN+rVV10 without spin, by our plane-wave PAW DFT code. That relaxed the cell's atoms again at its volume, to 0.003 eV/Å, and found its force constants by perturbation theory, at 500 eV and Γ. They were interpolated to 4×4×4 wavevectors, with the long-ranged forces of the Born charges. A mode's diffusivity sums its couplings to the others by the heat flux, and we gave that sum's delta function a Gaussian's standard deviation of 0.94 meV, which is four spacings of the lower half of the modes. The modes have Bose–Einstein statistics, and the structure is frozen at every temperature. Anharmonicity, the long free paths of sound waves, any electrons' heat and a film's interfaces are left out.", "known_error": "It usually reads low, and it failed its check on films. For about 55 bulk oxide glasses at room temperature, it gave a median 0.8 of the measured value, and 0.65 to 1.1 for eight in ten. About a quarter of those were measured as diffusivities, which we multiplied by our own heat capacities. For 19 oxide and nitride films the median was 0.8 too, but that range was 0.5 to 1.6, and it predicted the changes between one laboratory's films no better than assuming none. In–Zn and In–Ga–Zn oxides read 0.45 to 0.75, and no oxide of Hf or Zr could be checked. Other temperatures are nearly unchecked, and the cold values can be much lower still, as Si₃N₄'s was at 100 K.", "at_300_k_w_per_m_k": 0.723, "along_x_y_and_z_at_300_k_w_per_m_k": [0.746, 0.716, 0.708], "by_temperature_w_per_m_k": {"100 K": 0.395, "150 K": 0.524, "200 K": 0.616, "250 K": 0.679, "300 K": 0.723, "400 K": 0.777, "500 K": 0.806, "600 K": 0.824}}, "dielectric_response": {"method": "Perturbation theory in r²SCAN+rVV10 by our DFT code, on a shifted 2×2×2 mesh, with the ions' part from the harmonic modes at Γ. One soft mode can dominate that part in a cell.", "known_error": "These weren't themselves checked against measurements. In 356 oxide cells both constants were a median 2% above those of a method in VASP, whose static constant erred by about 25% against measured oxides. That one was 1.6 to 1.8 times too high for five of nine films with much La or Zr, and only 0.4 to 0.6 of the four highest measured constants, those of Nb₂O₅, SrTa₂O₆, LaLuO₃ and a bismuth borate.", "electronic_dielectric_constant": 4.02, "static_dielectric_constant": 20.4, "mean_born_charges_e": {"Hf": 4.71, "La": 4.2, "O": -2.45, "Si": 3.23}}, "run_times": ["r²SCAN+rVV10 relaxation, perturbation theory with a field and Allen–Feldman sums in our DFT code (101 atoms): 937 s on 16 vCPUs (AMD EPYC)."]}